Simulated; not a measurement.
{"series": "Core levels after adsorption of chlorinating gases on bare RuAl(110)", "what_changes": "the gas", "about": "These values are gathered from the members' own records, and the series may have further members that aren't given here. A pair of members is compared in the methods that have both. The methods disagree on it if two put it in opposite orders, each by more than any stated margin, and it's otherwise too close to tell if one is within that margin. Signs are counted likewise. A percentage is null where the mean size is within the margin. Agreement between methods doesn't show that they're right.", "quantities": [{"quantity": "Cl 2p3/2 binding energy from the Fermi level, in eV", "methods_and_checks": ["Plane-wave PAW DFT in VASP 6.6.1, as the difference of total energies with and without a core hole, corrected on a surface for the hole's periodic images. Each functional takes the same structure, which r²SCAN+rVV10 in our DFT code relaxed, mostly from a learned potential's proposal. Each element's binding energies are tied to one measured line, so the functionals' agreement on their size shows little, and it's their changes between members that test them. The runs have a frozen core, and on our test molecules r²SCAN's 2p shifts of Al, Si, P and S were on average 6 to 7% larger than all-electron PySCF's, by up to 0.6 eV, and some metals' were off by as large a share or more. A small shift whose initial- and final-state parts nearly cancel can be off by a larger one. A member with unlike atoms of an element gives the sort that its note names. Unless the quantity names an element, that atom can be of another element from one member to the next, as the one that binds comes first. Outside metals each face has its own zero, its vacuum level, so a change of binding energy between faces includes that of their potentials, and spectra wouldn't show it as it stands. Members can differ in their site and coverage, and their own records have the known errors."], "members": [{"member": "HCl", "note": "2p3/2 of Cl in HCl, bonded to H, and to Ru of the surface; its sort is unchecked against measurements", "r²SCAN": 200.71, "RPBE": 200.64, "PBEsol": 200.63}, {"member": "BCl3", "note": "2p3/2 of Cl in BCl3, bonded to B, and to Ru of the surface; its sort is unchecked against measurements", "r²SCAN": 200.76, "RPBE": 200.66, "PBEsol": 200.66}], "agreement": {"margin": 0.1, "all methods": {"on_each_member's_sign": {"agree": 2, "disagree": 0}, "on_each_pair's_order": {"agree": 0, "disagree": 0, "too_close_to_tell": 1}}, "RPBE against r²SCAN": {"on_each_member's_sign": {"agree": 2, "disagree": 0}, "on_each_pair's_order": {"agree": 0, "disagree": 0, "too_close_to_tell": 1}, "mean_difference": -0.085, "mean_absolute_difference_as_percent_of_the_mean_size": 0.0, "mean_absolute_difference_in_changes_between_members_as_percent_of_their_mean_size": null}, "PBEsol against r²SCAN": {"on_each_member's_sign": {"agree": 2, "disagree": 0}, "on_each_pair's_order": {"agree": 0, "disagree": 0, "too_close_to_tell": 1}, "mean_difference": -0.09, "mean_absolute_difference_as_percent_of_the_mean_size": 0.0, "mean_absolute_difference_in_changes_between_members_as_percent_of_their_mean_size": null}}}, {"quantity": "shift of the named atom's line from the free molecule's, in eV", "methods_and_checks": ["Plane-wave PAW DFT in VASP 6.6.1, as the difference of total energies with and without a core hole, corrected on a surface for the hole's periodic images. Each functional takes the same structure, which r²SCAN+rVV10 in our DFT code relaxed, mostly from a learned potential's proposal. Each element's binding energies are tied to one measured line, so the functionals' agreement on their size shows little, and it's their changes between members that test them. The runs have a frozen core, and on our test molecules r²SCAN's 2p shifts of Al, Si, P and S were on average 6 to 7% larger than all-electron PySCF's, by up to 0.6 eV, and some metals' were off by as large a share or more. A small shift whose initial- and final-state parts nearly cancel can be off by a larger one. A member with unlike atoms of an element gives the sort that its note names. Unless the quantity names an element, that atom can be of another element from one member to the next, as the one that binds comes first. Outside metals each face has its own zero, its vacuum level, so a change of binding energy between faces includes that of their potentials, and spectra wouldn't show it as it stands. Members can differ in their site and coverage, and their own records have the known errors."], "members": [{"member": "HCl", "note": "2p3/2 of Cl in HCl, bonded to H, and to Ru of the surface; counted from free HCl's Cl bonded to H; its sort is unchecked against measurements", "r²SCAN": -1.93, "RPBE": -2.17, "PBEsol": -1.97}, {"member": "BCl3", "note": "1s of B in BCl3, bonded to 3 Cl; counted from free BCl3's B bonded to 3 Cl; its sort is unchecked against measurements", "r²SCAN": -3.59, "RPBE": -3.66, "PBEsol": -3.46}], "agreement": {"margin": 0.1, "all methods": {"on_each_member's_sign": {"agree": 2, "disagree": 0}, "on_each_pair's_order": {"agree": 1, "disagree": 0}}, "RPBE against r²SCAN": {"on_each_member's_sign": {"agree": 2, "disagree": 0}, "on_each_pair's_order": {"agree": 1, "disagree": 0}, "mean_difference": -0.155, "mean_absolute_difference_as_percent_of_the_mean_size": 5.6, "mean_absolute_difference_in_changes_between_members_as_percent_of_their_mean_size": 10.2}, "PBEsol against r²SCAN": {"on_each_member's_sign": {"agree": 2, "disagree": 0}, "on_each_pair's_order": {"agree": 1, "disagree": 0}, "mean_difference": 0.045, "mean_absolute_difference_as_percent_of_the_mean_size": 3.1, "mean_absolute_difference_in_changes_between_members_as_percent_of_their_mean_size": 10.2}}}, {"quantity": "shift from the substrate's own line, of a surface atom that the species has changed, in eV", "methods_and_checks": ["Plane-wave PAW DFT in VASP 6.6.1, as the difference of total energies with and without a core hole, corrected on a surface for the hole's periodic images. Each functional takes the same structure, which r²SCAN+rVV10 in our DFT code relaxed, mostly from a learned potential's proposal. Each element's binding energies are tied to one measured line, so the functionals' agreement on their size shows little, and it's their changes between members that test them. The runs have a frozen core, and on our test molecules r²SCAN's 2p shifts of Al, Si, P and S were on average 6 to 7% larger than all-electron PySCF's, by up to 0.6 eV, and some metals' were off by as large a share or more. A small shift whose initial- and final-state parts nearly cancel can be off by a larger one. A member with unlike atoms of an element gives the sort that its note names. Unless the quantity names an element, that atom can be of another element from one member to the next, as the one that binds comes first. Outside metals each face has its own zero, its vacuum level, so a change of binding energy between faces includes that of their potentials, and spectra wouldn't show it as it stands. Members can differ in their site and coverage, and their own records have the known errors."], "members": [{"member": "HCl", "note": "3d5/2 of surface Ru bonded to 6 Al and 4 Ru, and to Cl of the species; its sort is unchecked against measurements", "r²SCAN": 0.06, "RPBE": 0.05, "PBEsol": 0.07}, {"member": "BCl3", "note": "3d5/2 of surface Ru bonded to 6 Al and 4 Ru, and to Cl of the species; its sort is unchecked against measurements", "r²SCAN": 0.01, "RPBE": 0.0, "PBEsol": 0.03}], "agreement": {"margin": 0.1, "all methods": {"on_each_member's_sign": {"agree": 0, "disagree": 0, "too_close_to_tell": 2}, "on_each_pair's_order": {"agree": 0, "disagree": 0, "too_close_to_tell": 1}}, "RPBE against r²SCAN": {"on_each_member's_sign": {"agree": 0, "disagree": 0, "too_close_to_tell": 2}, "on_each_pair's_order": {"agree": 0, "disagree": 0, "too_close_to_tell": 1}, "mean_difference": -0.01, "mean_absolute_difference_as_percent_of_the_mean_size": null, "mean_absolute_difference_in_changes_between_members_as_percent_of_their_mean_size": null}, "PBEsol against r²SCAN": {"on_each_member's_sign": {"agree": 0, "disagree": 0, "too_close_to_tell": 2}, "on_each_pair's_order": {"agree": 0, "disagree": 0, "too_close_to_tell": 1}, "mean_difference": 0.015, "mean_absolute_difference_as_percent_of_the_mean_size": null, "mean_absolute_difference_in_changes_between_members_as_percent_of_their_mean_size": null}}}]}